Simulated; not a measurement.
{"formula": "SrTiO3", "space_group": "P6_3/mmc", "property": "quasiparticle band gap", "method": {"name": "G₀W₀ from r²SCAN with the DFT code's correction for the incomplete basis, without phonons or spin–orbit coupling, but for the values that name the coupling", "program": "The DFT code, with the basis correction from", "known_error": "In our tests on 28 compounds of Ti, V or Cr, G₀W₀ from r²SCAN with the basis correction and the self-energy's diagonal alone missed 9 measured band gaps by 0.3 eV on average (by 6% in the median) and by 0.9 at worst, and was too wide in 7 and too narrow in 2. It lay from 0.27 eV below to 2.61 eV above the 19 measured optical gaps, which excitons can lower, and differed from them by 32% in the median. Spin–orbit coupling was included in 24 of those tests."}, "notes": ["For the gap with spin–orbit coupling, each band edge is moved as the coupling moves it in r²SCAN.", "Excitons absorb light below this gap: by some tens of meV in a covalent semiconductor, by up to several tenths of an eV in an oxide, and by 1 to 4 eV where molecular ions or separate groups, such as NO₂⁻ or VO₄³⁻, hold them."], "caution": "The crystal's structure or ground state is in some doubt; see the notes after the results.", "values": {"band_gap_eV": 3.5, "gap_type": "direct", "valence_top_at": "Γ", "conduction_bottom_at": "Γ", "least_direct_gap_eV": 3.5, "numerical_error_eV": 0.25, "quasiparticle_weight_at_valence_top": 0.74, "quasiparticle_weight_at_conduction_bottom": 0.75, "gap_between_the_same_states_in_r²SCAN_eV": 2.24, "gap_between_the_same_states_with_bare_exchange_eV": 14.2, "band_gap_with_spin_orbit_eV": 3.5, "least_direct_gap_with_spin_orbit_eV": 3.5}, "measured": ["Measured on SrTiO3 (cubic perovskite, Pm-3m): band gap 3.2 eV.", "Measured on SrTiO3 (Pm-3m): band gap 3.2 eV (powder, photoelectrochemical photocurrent spectrum).", "Measured on SrTiO3 (perovskite, Pm-3m): band gap 3.25 eV (ellipsometry).", "Measured on SrTiO3 (cubic perovskite): smallest direct gap 3.75 eV (Γ-Γ).", "Measured on SrTiO3 (Pm-3m): smallest direct gap 3.74 eV (photoelectrolysis quantum efficiency)."], "structure": {"cell": {"a": 5.576, "c": 13.743}, "sites": [["Sr", "2b", 0, 0, 0.25], ["Sr", "4f", "1/3", "2/3", 0.1037], ["Ti", "2a", 0, 0, 0], ["Ti", "4f", "1/3", "2/3", 0.6532], ["O", "6h", 0.5112, 0.0224, 0.25], ["O", "12k", 0.1644, 0.3288, 0.582]], "relaxed_in": "r²SCAN", "starting_structure": "a calculated one from the Materials Project"}, "ground_state": {"method": "r²SCAN", "program": "dft", "energy_above_hull_meV_per_atom": 47, "band_gap_eV": 2.24, "magnetic_order": "none"}, "notes_on_the_results": {"notes": ["On 18 k-points, with the screening and the empty bands cut off at 100 eV, G₀W₀'s gap is an unconverged 3.52 eV between the final edge states. Extrapolating the mesh, from 9 and 18 points, changes that by 0.00 eV. The DFT code's own correction for the incomplete basis, taken from two further runs on that finer mesh, one without it and one with it and with the program's own choice of bands and screening cutoff, changes it by −0.01 eV. The numerical error is about ±0.25 eV, mostly from the basis. The basis's share of that error isn't measured for this crystal, but is taken as 40% of the correction, and at least 0.25 eV.", "The compact d levels of Ti converge very slowly with the basis in GW, so where they form a band edge, the gap rests on the DFT code's correction for that basis, and may be off by a few tenths of an eV. Its accuracy isn't established for Ti, where the error may be larger.", "Spin–orbit coupling changes r²SCAN's gap by under 0.02 eV.", "As is usual, this G₀W₀ takes only the self-energy's diagonal, and linearises the quasiparticle equation. The weights Z are from the runs without the basis correction.", "The DFT code gives the quasiparticle levels and their correction for the basis, and our own scripts extrapolate them in k-points and interpolate them onto a denser mesh of k-points.", "The remaining notes are on the crystal's structure and ground state.", "The crystal lies 47 meV per atom above another structure of this formula, one from the Materials Project in space group I4/mcm."]}, "run_times": {"this_property": ["G₀W₀@r²SCAN quasiparticle energies with their ground state (30 atoms, 9 k-points, 960 bands, 100 eV screening cutoff): 47 s on 4 vCPUs (Intel Xeon).", "G₀W₀@r²SCAN quasiparticle energies with their ground state (30 atoms, 18 k-points, 960 bands, 100 eV screening cutoff): 89 s on 16 vCPUs (Intel Xeon).", "r²SCAN single point with band energies (30 atoms, 32 k-points, bands at 4 k-points): 26 s on 4 vCPUs (Intel Xeon).", "G₀W₀@r²SCAN quasiparticle energies without the basis correction, with their ground state (30 atoms, 18 k-points, 960 bands, 100 eV screening cutoff): 83 s on 4 vCPUs (Intel Xeon).", "G₀W₀@r²SCAN quasiparticle energies with the basis correction, with their ground state (30 atoms, 18 k-points, 659 bands, 101 eV screening cutoff): 86 s on 4 vCPUs (Intel Xeon).", "r²SCAN+SOC single point with band energies (30 atoms, 32 k-points, with a search for the band edges over many further k-points): 26 s on 16 vCPUs (Intel Xeon).", "Together these used 47 vCPU-minutes."]}}